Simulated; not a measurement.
{"formula": "Ti3SBr7", "space_group": "P3m1", "property": "one free layer's structure and bands, and the energy to peel it off the crystal", "method": {"name": "r²SCAN+U+rVV10 (U = 1.4 eV on Ti), with HSE06 for the gap that is marked so", "program": "dft", "known_error": "Layers with moments or a Hubbard U are all but untested against measurement, and in our tests of r²SCAN+rVV10 on others its exfoliation energies lay within the wide scatter of measurements for three crystals and 35% under the one measurement for a fourth, the gaps of 11 monolayers were on average a fifth narrower than tunnelling spectra give on a substrate (which itself narrows them), and the ionisation energies of three dichalcogenides were within 0.15 eV of the usual values on a substrate, so that with the narrow gaps their affinities came out 0.4 to 0.6 eV too large, while wide-gap BN's ionisation energy was 1.5 eV too small. Those tests were all without HSE06."}, "notes": ["The layer is polar, so its ionisation energies and affinities are for its lower face and then its upper one, by the heights in its structure.", "The layer's gap and levels depend on the Hubbard U, and on the program: in our tests on three such layers, two programs' gaps differed by 0.03 to 0.5 eV.", "The layer's values leave out spin–orbit coupling.", "The free layer keeps the order of spins that it has within the crystal, and no other was tried.", "The shortest contact between the crystal's layers is Br–Br.", "The layer was relaxed with about 14 Å of vacuum between its images, keeping its symmetry, and wasn't tested for distortions or unstable vibrations. Its cell is converged to about 0.3% by its stress, with any steps made between relaxations in fixed cells.", "The space group and the ground state are the bulk crystal's, as are the sizes of the errors in the later notes, though their warnings about the method hold for the layer too.", "The remaining notes are on the crystal's structure and ground state.", "In our tests on five chlorides and bromides, the gap in r²SCAN with a U was up to 1.5 eV too narrow.", "r²SCAN+U+rVV10 can choose the wrong magnetic order, or give one to a crystal that really has none.", "A U can give moments to a compound with one d electron that really has none, as it does the metal SrVO₃, and VO₂, whose ions really pair."], "structure": {"free_layer": {"layer_group_in_its_standard_setting": "p3m1", "cell": {"a": 7.426, "b": 12.863, "gamma": 90.0}, "columns": ["element", "x", "y", "height_Å", "moment_within_its_sphere_μB"], "atoms": [["Ti", 0.0, 0.8405, 0.07, 0.85], ["Ti", 0.2393, 0.0798, 0.07, 0.85], ["Ti", 0.2607, 0.5798, 0.07, 0.85], ["Ti", 0.5, 0.3405, 0.07, 0.85], ["Ti", 0.7393, 0.5798, 0.07, 0.85], ["Ti", 0.7607, 0.0798, 0.07, 0.85], ["S", 0.0, 0.0, 1.343, -0.04], ["S", 0.5, 0.5, 1.343, -0.04], ["Br", 0.0, 0.6667, -1.496, 0.0], ["Br", 0.5, 0.1667, -1.496, 0.0], ["Br", 0.0, 0.1633, -1.488, -0.02], ["Br", 0.245, 0.9183, -1.488, -0.02], ["Br", 0.255, 0.4183, -1.488, -0.02], ["Br", 0.5, 0.6633, -1.488, -0.02], ["Br", 0.745, 0.4183, -1.488, -0.02], ["Br", 0.755, 0.9183, -1.488, -0.02], ["Br", 0.0, 0.5038, 1.496, -0.02], ["Br", 0.2443, 0.7481, 1.496, -0.02], ["Br", 0.2558, 0.2481, 1.496, -0.02], ["Br", 0.5, 0.0038, 1.496, -0.02], ["Br", 0.7443, 0.2481, 1.496, -0.02], ["Br", 0.7558, 0.7481, 1.496, -0.02]], "relaxed_in": "r²SCAN+U+rVV10 (U = 1.4 eV on Ti)"}, "bulk_crystal": {"cell": {"a": 7.426, "c": 6.135}, "sites": [["Ti", "3d", 0.1591, 0.8409, 0], ["S", "1a", 0, 0, 0.209], ["Br", "1b", "1/3", "2/3", 0.7489], ["Br", "3d", 0.4969, 0.5031, 0.2322], ["Br", "3d", 0.8367, 0.1633, 0.7461]], "relaxed_in": "r²SCAN+U+rVV10 (U = 1.4 eV on Ti)", "starting_structure": "a calculated one, made by putting other elements into a structure from the Materials Project or the Crystallography Open Database and relaxing it with the learned potential PET-OMat"}}, "values": {"exfoliation_energy_meV_per_Å2": 13.8, "exfoliation_energy_meV_per_atom": 60, "layer_band_gap_eV": 1.32, "layer_band_gap_hse06_eV": 2.1, "layer_ionisation_energy_eV": [6.08, 6.29], "layer_electron_affinity_eV": [4.77, 4.98], "layer_step_in_vacuum_level_eV": 0.21, "layer_magnetic_order": "ferromagnetic", "layer_net_moment_μB_per_formula_unit": 3.0, "layer_thickness_between_outermost_nuclei_Å": 2.99, "layer_strain_when_freed_percent": 0.0, "layer_spacing_in_the_crystal_Å": 6.14, "shortest_contact_between_layers_Å": 3.8}, "ground_state": {"method": "r²SCAN+U+rVV10", "program": "dft", "energy_above_hull_meV_per_atom": 15, "magnetic_order": "ferromagnetic", "kind_of_order_is_decided_in_this_method": false}, "notes_on_the_results": {"notes": ["Whether the layer's gap is direct is left open, since its cell is nearly 2 copies of a smaller one.", "In HSE06, by the DFT code, at the same positions and without spin–orbit coupling or a dipole correction, the layer's gap is 2.10 eV. The crystal's gap in HSE06 is 2.00 eV.", "The cell given is the layer's magnetic one, with 2 times the area of its chemical cell.", "Its electrons with a Hubbard U keep the orbitals that they fill in the crystal."]}, "run_times": {"this_property": ["r²SCAN+U+rVV10 single point, 3 runs (22 atoms, 30 k-points, spin-polarised): 4 s each on one H100 GPU, summing to 11 s.", "r²SCAN+U+rVV10 single point, 6 runs (22 atoms, spin-polarised): from 35 s (6 k-points, cell with vacuum) to 1.8 min (30 k-points) on 4 vCPUs, summing to 7.4 min.", "r²SCAN+U+rVV10 single point (22 atoms, 6 k-points, spin-polarised, cell with vacuum): 13 s on 16 vCPUs (AMD EPYC).", "r²SCAN+U+rVV10 relaxation in a fixed cell, 3 runs (22 atoms, 6 k-points, spin-polarised, cell with vacuum, 4 steps): 35 to 83 s each on 16 vCPUs (Intel Xeon), summing to 3.0 min.", "r²SCAN+U+rVV10 relaxation in a fixed cell (22 atoms, 6 k-points, spin-polarised, cell with vacuum, 4 steps): 5 s on one H100 GPU.", "r²SCAN+U+rVV10 single point with band energies, 2 runs (22 atoms, 6 k-points, spin-polarised, cell with vacuum): 73 s (bands at 43 k-points) and 92 s (bands at 40 k-points) on 16 vCPUs (AMD EPYC).", "HSE06 single point with band energies (22 atoms, 4 k-points, bands at 2 k-points, spin-polarised, cell with vacuum): 2.5 min on 32 vCPUs (Intel Xeon).", "HSE06 single point with band energies (11 atoms, 36 k-points, bands at 3 k-points, spin-polarised): 84 s on 16 vCPUs (AMD EPYC).", "Together these used 3.8 vCPU-hours and 16 s of an H100."]}}